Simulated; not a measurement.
{"formula": "Sr3Au4Ga2", "space_group": "C2/m", "property": "Mössbauer parameters", "of": {"nucleus": "197Au"}, "method": {"name": "r²SCAN", "program": "dft", "known_error": "Those of linear gold(I) were 11 to 38% too small, and those of square-planar gold(III) up to 1.9 mm/s off, most of all where the measured one is near zero."}, "notes": ["Spin–orbit coupling is left out, which can move the gradients at and beside Au. In our tests it moved some heavy elements' by next to nothing, and Bi's in Bi₂Se₃ by over half.", "The line was fitted to shifts from −1.47 to +2.45 mm/s, so one outside that range may be further off."], "values": {"sites": {"Au1": {"isomer_shift_mm_per_s": null, "quadrupole_splitting_mm_per_s": -2.62, "Vzz_1e21_V_per_m2": -24.2, "asymmetry": 0.35, "Vzz_axis": "along b"}, "Au2": {"isomer_shift_mm_per_s": null, "quadrupole_splitting_mm_per_s": 3.87, "Vzz_1e21_V_per_m2": 34.8, "asymmetry": 0.54, "Vzz_axis": "at 86° to its shortest bond (to Ga)"}}}, "structure": {"cell": {"a": 11.271, "b": 4.665, "c": 9.024, "beta": 110.83}, "sites": [["Sr", "2a", 0, 0, 0], ["Sr", "4i", 0.3663, 0, 0.309], ["Au", "4i", 0.1054, 0, 0.4161], ["Au", "4i", 0.2789, 0, 0.9236], ["Ga", "4i", 0.3366, 0, 0.667]], "relaxed_in": "r²SCAN", "starting_structure": "a calculated one from the Open Quantum Materials Database"}, "ground_state": {"method": "r²SCAN", "program": "dft", "energy_above_hull_meV_per_atom": 5, "magnetic_order": "none"}, "notes_on_the_results": {"notes": ["The parameters are for atoms at rest. Velocities are for the γ ray of 77.3 keV. The splitting has the sign of eQVzz, for the ground level's tabulated quadrupole moment Q of +547 mb (Stone, IAEA, INDC(NDS)-0833, 2021). A site's number counts its element's sites in the structure's order.", "At Au1 the isomer shift comes out as +4.92 mm/s.", "At Au2 the isomer shift comes out as +5.74 mm/s.", "By Löwdin's projections in the DFT code, Au1's d orbitals hold 9.63 electrons, and dxy + dx²−y² − (dxz + dyz)/2 − dz² is +0.06, with z along the axis of Vzz; Au2's d orbitals hold 9.68 electrons, and dxy + dx²−y² − (dxz + dyz)/2 − dz² is −0.02, with z along the axis of Vzz. These counts move charge from anions to cations, so they compare only between sites with like neighbours, and to about 0.03 electron. A positive imbalance makes Vzz more positive, but uneven p orbitals, which aren't counted, often outweigh it.", "The isomer shift is against a source in Pt, from the density at the nucleus by a straight line that is fitted to the measured shifts of 12 sites. It misses those by nearly a fifth of their range, so the shift isn't given as a value."]}, "run_times": {"this_property": ["r²SCAN single point with electric field gradients (9 atoms, 1,920 k-points): 98 s on 16 vCPUs (Intel Xeon).", "r²SCAN single point with electric field gradients on a coarser k-mesh as a check (9 atoms, 972 k-points): 92 s on 4 vCPUs (Intel Xeon).", "r²SCAN single point (9 atoms, 480 k-points): 18 s on 16 vCPUs (AMD EPYC).", "Together these used 37 vCPU-minutes."]}}